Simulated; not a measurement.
{"formula": "Ni3Sn4", "space_group": "C2/m", "property": "barrier to an atom's migration", "of": {"atom": "Sn", "mechanism": "interstitial", "path": "the easiest"}, "method": {"name": "a search for hops in the learned potential PET-MAD, which gave no path to be calculated in r²SCAN", "program": "UPET 0.3.1 and ASE 3.30", "known_error": "For self-interstitials in our tests, plain r²SCAN was within 0.06 eV of the measured barrier in four pure metals, and 0.8 eV above it in platinum."}, "notes": ["The search ran in the learned potential PET-MAD, in a supercell of 56 atoms that repeats every 9.6 Å, with the crystal's lattice held. The interstitial and its saddles were then relaxed again in a cell of 280 atoms (16.6 Å), whose energies are given.", "Within one search, any second potential only recalculates the energies, with no atom moved, and its figures aren't given here.", "The values leave out spin–orbit coupling.", "The remaining notes are on the crystal's structure and ground state.", "r²SCAN puts grey tin, the reference for Sn, about 0.1 eV per atom too far below white tin, the metal (against the real difference in Mehl et al., arXiv:2010.07168). So a metal's formation energy can be about 0.1 eV too high for each Sn atom, as our fit to measured intermetallics also finds, with a wide scatter. That changes its energy above the hull only where elemental Sn is a competing phase."], "values": {"barrier_eV": null}, "structure": {"cell": {"a": 12.181, "b": 4.06, "c": 5.2, "beta": 105.09}, "sites": [["Ni", "2a", 0, 0, 0], ["Ni", "4i", 0.2154, 0, 0.3362], ["Sn", "4i", 0.1722, 0, 0.8126], ["Sn", "4i", 0.4274, 0, 0.6864]], "relaxed_in": "r²SCAN", "starting_structure": "a measured one from the Crystallography Open Database"}, "ground_state": {"method": "r²SCAN", "program": "dft", "energy_above_hull_meV_per_atom": 7, "magnetic_order": "none"}, "notes_on_the_results": {"notes": ["No barrier is given, since in the learned potential PET-MAD the extra Sn takes a site of Ni and pushes that atom out, which would then move on in its place.", "The interstitial can rest in several forms. The lowest turned up only along one of the paths, and is at (0.28, 0.50, 0.67), with 4 Ni at 2.60 to 2.92 Å and 7 Sn at 2.84 to 3.02 Å (1 atom of Ni has moved 2.9 Å). Form A, which is 1.10 eV higher, is at (0.50, 0.50, 0.50), with 3 Ni at 2.55 to 2.98 Å and 6 Sn at 2.73 to 2.79 Å. Form B, which is 1.80 eV higher, is at (0.37, 0.00, 0.09), with 5 Ni at 2.55 to 2.91 Å and 6 Sn at 2.74 to 3.09 Å.", "Energies are counted from the interstitial's lowest form. The interstitial's lowest hops are one from form B to form B, in which 2 atoms move together, by 2.18 and 2.18 Å, with its saddle at 1.95 eV; one from form A to form A, in which 2 atoms move together, by 2.51 and 2.50 Å, at 1.95 eV; one from form A to form B, in which 2 atoms move together, by 2.42 and 2.29 Å, at 2.13 eV; one from form A to form B, in which 2 atoms move together, by 2.50 and 2.39 Å, at 2.18 eV; one from form A to form B, of 3.09 Å, at 2.28 eV. Of 15 candidate hops, 12 were followed to a saddle, and 2 of those proved to be several hops in a row.", "As the potential relaxes them, without DFT, the hops that it followed to a saddle cross the crystal along b at 1.95 eV, which fails a check and may be far off. That figure doesn't count as a value. Every barrier, place, length and energy here, but the perfect crystal's, comes from structures that the learned potential relaxed and DFT didn't."]}, "run_times": {"this_property": ["The learned potential PET-MAD, relaxations and nudged elastic bands for an interstitial's hops (57 atoms, at least 12 paths, minima and saddles relaxed again with 281 atoms): 43 min on 16 vCPUs (AMD EPYC)."]}}